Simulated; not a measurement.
{"formula": "C7H12Cl2O", "space_group": "P-1", "property": "orbital make-up of the electronic states", "method": {"name": "r²SCAN+rVV10, with Löwdin's projections of the states", "program": "our DFT code", "known_error": "In our tests on 61 crystals, our DFT code and VASP agreed within 0.05 eV on a centre and 1 point on a share nine times in ten, but another choice of orbitals often changes a share by 10 to 60% of itself, and typically moves a centre by 0.1 eV, or by 0.3 for an early metal's d and 0.7 for a metal's p."}, "notes": ["Our DFT code projects the states on free atoms' orbitals, made orthogonal by Löwdin's method, and our own script averages over energy, so counts and shares are approximate.", "A shell's centre is the mean energy of the middle 80% of its filled states, over all its element's atoms, and its marks are the means around their 10% and 90% points. Its count includes its share of the bonds, so a formally empty shell has one too.", "What a shell has below the lowest energy that is counted, as in the 2s bands of N, O and F, is left out, so its count can be short.", "Energies are from the valence-band top, and states are counted down to −12 eV. A shell may have gaps between its marks, so its centre is a mean and needn't be a level. Weight in a distant band can pull a mark far out, and the centre too.", "The shares of the highest filled and the lowest empty state are means over any states that are degenerate with them. Those within 0.3 eV can differ, since a flatter band nearby can outweigh that state.", "The rest of the states lies in shells that aren't named, such as most elements' outer s, or in no orbital, as between the atoms.", "The remaining notes are on the crystal's structure and ground state.", "In a crystal of molecules, the gap in r²SCAN+rVV10 was typically 35 to 45% narrower than by G₀W₀ in our tests."], "structure": {"cell": {"a": 6.151, "b": 7.404, "c": 10.18, "alpha": 102.04, "beta": 104.83, "gamma": 98.63}, "sites": [["C", "2i", 0.0411, 0.1335, 0.3225], ["C", "2i", 0.099, 0.9279, 0.8336], ["C", "2i", 0.0938, 0.7749, 0.5861], ["C", "2i", 0.3352, 0.0442, 0.8587], ["C", "2i", 0.2865, 0.5177, 0.1565], ["C", "2i", 0.3223, 0.9068, 0.6076], ["C", "2i", 0.4676, 0.9674, 0.7627], ["H", "2i", 0.0108, 1.0075, 0.8981], ["H", "2i", -0.0075, 0.7369, 0.4752], ["H", "2i", 0.0868, 0.0084, 0.3547], ["H", "2i", 0.1271, 0.8017, 0.8708], ["H", "2i", 0.1251, 0.643, 0.6123], ["H", "2i", 0.2028, 0.2304, 0.3363], ["H", "2i", 0.2409, 0.3676, 0.1045], ["H", "2i", 0.2904, 0.0336, 0.5733], ["H", "2i", 0.3506, 0.6024, 0.0936], ["H", "2i", 0.4202, 0.8391, 0.5435], ["H", "2i", 0.374, 0.9294, 0.2189], ["H", "2i", 0.5154, 0.8424, 0.7945], ["O", "2i", 0.4156, 0.1896, 0.9533], ["Cl", "2i", 0.0376, 0.591, 0.1882], ["Cl", "2i", 0.4887, 0.4447, 0.6839]], "relaxed_in": "r²SCAN+rVV10", "starting_structure": "a measured one from the Crystallography Open Database"}, "values": {"filled_shells": {"C 2p": {"electrons_per_atom": 2.9, "centre_eV": -4.59, "lower_mark_eV": -8.1, "upper_mark_eV": -1.9}, "H 1s": {"electrons_per_atom": 0.7, "centre_eV": -4.81, "lower_mark_eV": -9.7, "upper_mark_eV": -1.9}, "O 2p": {"electrons_per_atom": 4.6, "centre_eV": -3.28, "lower_mark_eV": -6.5, "upper_mark_eV": 0.0}, "Cl 3p": {"electrons_per_atom": 5.1, "centre_eV": -2.85, "lower_mark_eV": -5.9, "upper_mark_eV": -1.5}}, "shares_within_0.3_eV_of_the_valence_band_top_percent": {"O 2p": 60, "C 2p": 28, "H 1s": 6, "Cl 3p": 2, "the rest": 4}, "shares_within_0.3_eV_of_the_conduction_band_bottom_percent": {"C 2p": 53, "O 2p": 25, "H 1s": 12, "Cl 3p": 2, "the rest": 8}, "shares_of_the_highest_filled_state_percent": {"O 2p": 60, "C 2p": 29, "H 1s": 6, "Cl 3p": 3, "the rest": 3}, "shares_of_the_lowest_empty_state_percent": {"C 2p": 52, "O 2p": 22, "H 1s": 13, "Cl 3p": 3, "the rest": 11}}, "ground_state": {"method": "r²SCAN+rVV10", "program": "our DFT code", "energy_above_hull_meV_per_atom": 129, "magnetic_order": "none"}, "notes_on_the_results": {"notes": ["The remaining notes are on the crystal's structure and ground state.", "Its volume ends 8% smaller than in the measured structure from which it began. The calculation leaves out thermal and zero-point expansion."]}, "run_times": {"this_property": ["Our DFT code, r²SCAN+rVV10 single point with density of states (44 atoms, 60 k-points, 480-point k-mesh for the density of states): 54 s on 16 vCPUs (AMD EPYC)."]}}